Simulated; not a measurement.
{"formula": "Mg3In13", "space_group": "Amm2", "property": "orbital make-up of the electronic states", "method": {"name": "r²SCAN, with Löwdin's projections of the states", "program": "our DFT code", "known_error": "In our tests on 61 crystals, our DFT code and VASP agreed within 0.05 eV on a centre and 1 point on a share nine times in ten, but another choice of orbitals often changes a share by 10 to 60% of itself, and typically moves a centre by 0.1 eV, or by 0.3 for an early metal's d and 0.7 for a metal's p."}, "notes": ["Our DFT code projects the states on free atoms' orbitals, made orthogonal by Löwdin's method, and our own script averages over energy, so counts and shares are approximate.", "A shell's centre is the mean energy of the middle 80% of its filled states, over all its element's atoms, and its marks are the means around their 10% and 90% points. Its count includes its share of the bonds, so a formally empty shell has one too.", "Energies are from the Fermi level, and states are counted down to −17 eV. A shell may have gaps between its marks, so its centre is a mean and needn't be a level. Weight in a distant band can pull a mark far out, and the centre too.", "Densities of states are of both spins, and are converged to about 5%, except beside narrow peaks and in dips. Those at the Fermi level are averaged over about 0.1 eV, so beside a steep edge they take in its tail.", "The rest of the states lies in shells that aren't named, such as most elements' outer s, or in no orbital, as between the atoms. Most metals' empty p shells aren't projected on, so their neighbours' counts and shares take in part of that weight.", "These states are calculated without spin–orbit coupling, which would split In 5p."], "structure": {"cell": {"a": 9.401, "b": 9.281, "c": 9.136}, "sites": [["Mg", "2a", 0, 0, 0], ["Mg", "4c", 0.2537, 0, 0.263], ["In", "2a", 0, 0, 0.5009], ["In", "2b", 0.5, 0, 0.0163], ["In", "2b", 0.5, 0, 0.5164], ["In", "4c", 0.2408, 0, 0.754], ["In", "4d", 0, 0.2377, 0.2521], ["In", "4e", 0.5, 0.2478, 0.2657], ["In", "8f", 0.2452, 0.2423, 0.0076]], "relaxed_in": "r²SCAN", "starting_structure": "a calculated one from the Alexandria database"}, "values": {"filled_shells": {"In 5s": {"electrons_per_atom": 1.3, "centre_eV": -4.72, "lower_mark_eV": -8.5, "upper_mark_eV": -1.0}, "In 5p": {"electrons_per_atom": 2.0, "centre_eV": -3.47, "lower_mark_eV": -7.7, "upper_mark_eV": -0.6}}, "states_at_the_fermi_level_per_eV_per_atom": 0.39, "mean_states_per_eV_per_atom_in_ranges_from_the_fermi_level": {"−1.5 to 0 eV": 0.41, "−0.3 to 0 eV": 0.4, "0 to 0.3 eV": 0.36, "0 to 1.5 eV": 0.43}, "shares_at_the_fermi_level_percent": {"In 5p": 64, "In 5s": 26, "the rest": 10}, "states_at_the_fermi_level_per_eV_per_atom_of_its_element": {"In 5s": 0.12, "In 5p": 0.3}}, "ground_state": {"method": "r²SCAN", "program": "our DFT code", "energy_above_hull_meV_per_atom": 29, "magnetic_order": "none"}, "notes_on_the_results": {"notes": ["Within 1.5 eV of the Fermi level the density of states, per eV and atom and averaged over about 0.1 eV, is highest (0.50) at +1.45 eV. Within 1.5 eV of the Fermi level it is lowest (0.35) at +0.15 eV.", "The remaining notes are on the crystal's structure and ground state.", "Another structure of this formula, one built by analogy with a form of Mg₃CdIn₁₂, in space group P4/mmm, lies 7 meV per atom below the crystal."]}, "run_times": {"this_property": ["Our DFT code, r²SCAN single point with density of states (16 atoms, 144 k-points, 700-point k-mesh for the density of states): 2.5 min on 16 vCPUs (Intel Xeon)."]}}